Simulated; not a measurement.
{"formula": "Li3Y2AcS6", "space_group": "C2/m", "property": "effective masses", "method": {"name": "r²SCAN without spin–orbit coupling or phonons, as the bare bands' conductivity masses, averaged over each edge's carriers at 300 K", "program": "The DFT code and BoltzTraP2 26.3.1", "known_error": "In our tests against HSE06 with spin–orbit coupling, r²SCAN's mean masses were 8% off for the electrons of 12 semiconductors and 13% off for the holes of nine, which were mostly too light."}, "notes": ["A carrier's mass is the harmonic mean over directions.", "The distance to the next band is the least at one k-point, among the states within 0.1 eV of the edge.", "Coordinates of k are in the reciprocal axes of the conventional cell.", "The remaining notes are on the crystal's structure and ground state.", "The gap in r²SCAN is typically 20 to 30% too narrow, by our tests."], "structure": {"cell": {"a": 6.991, "b": 12.24, "c": 6.593, "beta": 109.28}, "sites": [["Li", "2a", 0, 0, 0], ["Li", "4g", 0, 0.3132, 0], ["Y", "4h", 0, 0.1655, 0.5], ["Ac", "2d", 0, 0.5, 0.5], ["S", "4i", 0.2226, 0, 0.7529], ["S", "8j", 0.2452, 0.1775, 0.2496]], "relaxed_in": "r²SCAN", "starting_structure": "a calculated one from the Alexandria database"}, "values": {"electron_mass_mₑ": 0.56, "electron_masses_by_direction_mₑ": {"along b": 0.49, "at 5° from [101]": 0.52, "at 8° from [10−1]": 0.72}, "electron_density_of_states_mass_mₑ": 0.92, "effective_density_of_conduction_states_at_300_K_per_cm3": 2.2e+19, "conduction_bottom_at": "zone-boundary point k = (0, 1, 0)", "distance_to_the_next_conduction_band_eV": 0.45, "hole_mass_mₑ": 1.1, "hole_masses_by_direction_mₑ": {"at 2° from the normal to the ab plane": 0.48, "along b": 2.3, "at 2° from a": 2.9}, "hole_density_of_states_mass_mₑ": 1.7, "effective_density_of_valence_states_at_300_K_per_cm3": 5.5e+19, "valence_top_at": "Γ", "distance_to_the_next_valence_band_eV": 0.17}, "ground_state": {"method": "r²SCAN", "program": "dft", "energy_above_hull_meV_per_atom": 53, "magnetic_order": "none"}, "run_times": {"this_property": ["r²SCAN single point with band energies, 5 runs (12 atoms, 36 k-points): from 8 s (bands at 69 k-points) to 33 s (bands at 320 k-points) on 16 vCPUs, summing to 98 s.", "BoltzTraP2, band interpolation and Boltzmann transport (12 atoms, 5 bands, 590 irreducible k-points): 5 s on 4 vCPUs (AMD EPYC).", "Together these used 26 vCPU-minutes."]}}